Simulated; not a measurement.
{"subject": "A step of wet etching: the Si–As bond of Si(OH)₃–AsH₂, attacked in water by HF₂⁻, with 3 further water molecules", "context": "The cluster is a free molecule that stands for one site of arsenic-doped silicon, with no lattice to hold it. The etchant is met in buffered and dilute HF. Clusters and etchants are crossed systematically, so this needn't be a workable etch, and one step's rate isn't a film's etch rate.", "cluster_smiles": "O[Si:1](O)(O)[AsH2:2]", "etchant_smiles": "[F-:3].F", "numbered_atoms": "1 is the centre, 2 leaves it, and 3 or an atom like it attacks. Protons on N, O, S and halogens are free to move, so the names are of the starting forms.", "total_charge": -1, "method": {"search": "A learned potential (OrbMol-v2), with a correction for the solvent that we fitted to DFT, searched at random for the complexes, intermediates and saddles, with protons passing directly or by way of the other molecules. It kept only paths on which the named etchant breaks the named bond, though a water may bind the centre too, and which leave the cluster's other bonds whole. So an attack by another of the molecules, on another bond or on a capping group may be faster. Most of that search ran on a quicker network that we taught to copy the potential, which then refined the lowest. All structures are closed shells, so no path by way of radicals, or of the solid's own electrons and holes, was searched.", "structures_and_vibrations": "B3LYP-D4 in PySCF, in a C-PCM continuum of water with SMD's radii (but at least 2 Å for metals), then converged the lowest candidates, followed each saddle downhill to both its ends by relaxations in short steps, and gave the vibrations, by differences of its forces. Its basis is def2-SVP on H to F, and def2-TZVP on heavier atoms without the main groups' f functions, with diffuse functions on N, chalcogens and halogens. Every structure, vibration and energy here is from DFT or beyond. ", "energies": "Final energies are single points by PySCF, in the def2-TZVPD basis with density fitting, in SMD's continuum of water at 25 °C, with SMD18's radii for Br and I and at least 2 Å for each metal. Elements past Kr have def2's scalar-relativistic core potentials, and there is no other relativity, no spin–orbit coupling and no counterpoise correction. The second continuum is C-PCM, with 1.2 times the van der Waals radii (1.32 Å for H, and at least 2.4 Å for metals) and no surface tensions. The values in a vacuum are on the same structures. There most ions with two or more negative charges don't bind their last electrons, which only the basis holds in. CCSD(T) is a composite estimate of its basis limit in a vacuum, with ωB97M-V's solvation energy added: Hartree–Fock in quadruple zeta, MP2's correlation extrapolated from triple and quadruple zeta (both by PySCF), and Psi4's DLPNO-CCSD(T) less its local MP2 in triple zeta, with its normal cut-offs, but for a tight one on pairs and looser ones on triples. The bases are jun-cc-pV(n+d)Z for H, B to F and Al to Cl, cc-pwCVnZ for the d block, and aug-cc-pwCVnZ less its highest diffuse shell for the heavier p block, with core potentials from Cu on. The d block's outer cores and the heavier p block's d shells are correlated, and other cores are frozen. On 14 small reactions of ours, the local approximation was 0.014 eV (0.6% of their mean size) from canonical CCSD(T) on average, and at most 0.04 eV (3%), and bound every complex a little too weakly.", "charges_and_bond_orders": "Charges, Wiberg's bond orders (both in intrinsic atomic orbitals) and frontier levels are ωB97M-V's in SMD. Atoms are numbered by their lines in that point's own structure, and angles are in degrees.", "free_energies": "A free energy adds to each method's energy the zero-point and thermal terms of a rigid rotor and harmonic oscillator, with Grimme's free-rotor entropy for soft modes, at 1 mol/L. Each state is the lowest arrangement that was found for it, with no symmetry number or entropy of conformers, so values are for one bond. Changes of conformer and of hydrogen bonds, the moves of protons away from an intermediate's centre or within the reactants' and products' complexes, and a metal's uptake of water are all taken to be fast.", "barriers_and_rates": "The barrier is the largest rise in free energy along the path, from the separate reactants, their complex, or any intermediate that is reached before that rise's top. B3LYP-D4, with estimated thermal terms, judges which minima off the path are so reached. But where such a minimum seemed deep enough to raise the barrier, and its way in lay within about 30 kJ/mol of that top, ωB97M-V at 25 °C settles it for all methods. Every method's barrier is along the path that is lowest by ωB97M-V, which needn't be its own lowest. Rates are Eyring's, with no tunnelling or recrossing. The continuum is that of pure water at 25 °C at every temperature, which is a rough stand-in for a hot or concentrated bath, and its own entropy is counted in the energy. Bringing molecules together costs a gas's entropy here, so a barrier from the separate reactants probably grows too fast with temperature, by roughly 15 kJ/mol in 100 K, and these rates give no reliable activation energy."}, "known_errors": "These calculations missed their check against measurements, in every method. On 31 measured rates of molecules in water, ωB97M-V's barriers are 13 kJ/mol (17%) off on average, which is over a hundredfold in rate. It orders 49 of 53 clearly different pairs of molecules' rates rightly, but its differences are about as far off as the measured ones are large. Against 19 etch rates of Si, Ge and their compounds, each taken as one site's barrier, it's 27 kJ/mol (30%) off, and orders only 16 of 21 clear pairs rightly, so it doesn't predict selectivities. Its 22 activation energies are 30 kJ/mol (51%) too low on average. No molecule tested an oxidation, fluoride's attack on Si, or any bond of Si or Ge but Si–O, and nothing tested HfO₂, ZrO₂, a low-k film or any III–V compound but AlN. In our own tests, three new searches in place of the one, with an earlier and less thorough way of following them up, moved 102 barriers by 4 kJ/mol (6%) on average, 13 of them by over 10, and by at most 26. Converging and vibrating the structures again in a triple-zeta basis on every atom moved 21 smaller cases' barriers by 1.2 kJ/mol (1.4%) on average, and by at most 4. The forces leave out the grid's response. Adding it, on a finer grid, moved 34 structures' free energies by 0.3 kJ/mol on average (0.4% of a typical barrier), and by at most 3.", "separate_reactants": {"about": "The zero of every level is the cluster alone at 1 mol/L, and the etchant together with its waters at 1 mol/L, each in the continuum. The etchant's waters are arranged as in a further search, for forms with fewer hydrogen bonds, whose softer vibrations lower the free energy. ", "cluster": {"centre": "Si2", "centre's_charge": 1.63, "centre's_neighbours": [{"atoms": "Si2–As5", "group": "AsH₂, which leaves", "length_ang": 2.366, "bond_order": 0.91, "charge": -0.13}, {"atoms": "Si2–O1", "group": "OH", "length_ang": 1.647, "bond_order": 0.74, "charge": -0.92, "hydrogen_bonds_accepted": 0, "angle_from_the_leaving_atom": 111}, {"atoms": "Si2–O3", "group": "OH", "length_ang": 1.651, "bond_order": 0.73, "charge": -0.92, "hydrogen_bonds_accepted": 0, "angle_from_the_leaving_atom": 109}, {"atoms": "Si2–O4", "group": "OH", "length_ang": 1.643, "bond_order": 0.74, "charge": -0.91, "hydrogen_bonds_accepted": 0, "angle_from_the_leaving_atom": 117}], "highest_filled_eV": -9.223, "lowest_empty_eV": 0.701}, "etchant_with_its_waters": {"molecules": "HF₂⁻ + 3 H₂O", "highest_filled_eV": -11.33, "imaginary_modes_counted_as_real_per_cm": ["52i"]}}, "mechanism": "associative: the centre takes a new group, and the bond breaks afterwards", "lowest_path_found": [{"point": "the reactants' complex", "molecules": "AsSiH₅O₃ + HF₂⁻ + 3 H₂O", "free_energy_at_25_C_kJ_per_mol": {"ωB97M-V": 17.4, "PBE0-D3(BJ)": 13.7, "r²SCAN-D4": 5.7, "LC-ωPBE-D3(BJ)": 23.9, "ωB97M-V in C-PCM": 10.8}, "energy_without_thermal_terms_by_ωB97M-V_kJ_per_mol": -64.9, "centre": "Si2", "centre's_charge": 1.59, "centre's_neighbours": [{"atoms": "Si2–As5", "group": "AsH₂, which leaves", "length_ang": 2.361, "bond_order": 0.93, "charge": -0.11}, {"atoms": "Si2–O1", "group": "OH", "length_ang": 1.646, "bond_order": 0.76, "charge": -0.94, "hydrogen_bonds_accepted": 0, "angle_from_the_leaving_atom": 106}, {"atoms": "Si2–O3", "group": "OH", "length_ang": 1.643, "bond_order": 0.77, "charge": -0.94, "hydrogen_bonds_accepted": 0, "angle_from_the_leaving_atom": 107}, {"atoms": "Si2–O4", "group": "OH", "length_ang": 1.654, "bond_order": 0.72, "charge": -0.92, "hydrogen_bonds_accepted": 1, "angle_from_the_leaving_atom": 115}]}, {"point": "saddle 1", "what": "Between the two ends of its descents, Si2–F6 forms.", "unstable_mode_per_cm": "134i", "that_mode_mostly_changes": ["Si2–F6"], "free_energy_at_25_C_kJ_per_mol": {"ωB97M-V": 68.0, "PBE0-D3(BJ)": 71.2, "r²SCAN-D4": 65.7, "LC-ωPBE-D3(BJ)": 72.4, "ωB97M-V in C-PCM": 66.3}, "energy_without_thermal_terms_by_ωB97M-V_kJ_per_mol": -0.8, "centre": "Si2", "centre's_charge": 1.6, "centre's_neighbours": [{"atoms": "Si2–As5", "group": "AsH₂, which leaves", "length_ang": 2.364, "bond_order": 0.91, "charge": -0.12}, {"atoms": "Si2–O1", "group": "OH", "length_ang": 1.682, "bond_order": 0.66, "charge": -0.86, "hydrogen_bonds_accepted": 1, "angle_from_the_leaving_atom": 103}, {"atoms": "Si2–O3", "group": "OH", "length_ang": 1.654, "bond_order": 0.74, "charge": -0.92, "hydrogen_bonds_accepted": 0, "angle_from_the_leaving_atom": 116}, {"atoms": "Si2–O4", "group": "OH", "length_ang": 1.664, "bond_order": 0.7, "charge": -0.9, "hydrogen_bonds_accepted": 1, "angle_from_the_leaving_atom": 117}, {"atoms": "Si2–F6", "group": "F", "length_ang": 2.418, "bond_order": 0.14, "charge": -0.74, "hydrogen_bonds_accepted": 1, "angle_from_the_leaving_atom": 82}], "other_imaginary_modes_counted_as_real_per_cm": ["78i", "2i"]}, {"point": "intermediate 1", "what": "an adduct", "molecules": "AsSiH₅O₃F⁻ + HF + 3 H₂O", "free_energy_at_25_C_kJ_per_mol": {"ωB97M-V": 43.1, "PBE0-D3(BJ)": 42.1, "r²SCAN-D4": 33.9, "LC-ωPBE-D3(BJ)": 47.8, "ωB97M-V in C-PCM": 32.0}, "energy_without_thermal_terms_by_ωB97M-V_kJ_per_mol": -42.1, "centre": "Si2", "centre's_charge": 1.64, "centre's_neighbours": [{"atoms": "Si2–As5", "group": "AsH₂, which leaves", "length_ang": 2.403, "bond_order": 0.84, "charge": -0.19}, {"atoms": "Si2–O1", "group": "OH", "length_ang": 1.69, "bond_order": 0.67, "charge": -0.88, "hydrogen_bonds_accepted": 1, "angle_from_the_leaving_atom": 120}, {"atoms": "Si2–O3", "group": "OH", "length_ang": 1.7, "bond_order": 0.66, "charge": -0.88, "hydrogen_bonds_accepted": 1, "angle_from_the_leaving_atom": 123}, {"atoms": "Si2–O4", "group": "OH", "length_ang": 1.758, "bond_order": 0.55, "charge": -0.9, "hydrogen_bonds_accepted": 1, "angle_from_the_leaving_atom": 93}, {"atoms": "Si2–F6", "group": "F", "length_ang": 1.766, "bond_order": 0.45, "charge": -0.67, "hydrogen_bonds_accepted": 0, "angle_from_the_leaving_atom": 87}]}, {"point": "saddle 2", "what": "Between the two ends of its descents, Si2–As5 breaks.", "unstable_mode_per_cm": "69i", "that_mode_mostly_changes": ["Si2–As5"], "free_energy_at_25_C_kJ_per_mol": {"ωB97M-V": 42.3, "PBE0-D3(BJ)": 42.9, "r²SCAN-D4": 34.3, "LC-ωPBE-D3(BJ)": 59.7, "ωB97M-V in C-PCM": 29.5}, "energy_without_thermal_terms_by_ωB97M-V_kJ_per_mol": -39.1, "note": "By ωB97M-V, with the thermal terms, it lies under a neighbouring minimum, and so is no barrier from that side.", "centre": "Si2", "centre's_charge": 1.9, "centre's_neighbours": [{"atoms": "Si2–As5", "group": "AsH₂, which leaves", "length_ang": 3.155, "bond_order": 0.26, "charge": -0.62}, {"atoms": "Si2–O1", "group": "OH", "length_ang": 1.654, "bond_order": 0.71, "charge": -0.88, "hydrogen_bonds_accepted": 1, "angle_from_the_leaving_atom": 82}, {"atoms": "Si2–O3", "group": "OH", "length_ang": 1.641, "bond_order": 0.76, "charge": -0.91, "hydrogen_bonds_accepted": 0, "angle_from_the_leaving_atom": 83}, {"atoms": "Si2–O4", "group": "OH", "length_ang": 1.652, "bond_order": 0.72, "charge": -0.88, "hydrogen_bonds_accepted": 1, "angle_from_the_leaving_atom": 82}, {"atoms": "Si2–F6", "group": "F", "length_ang": 1.638, "bond_order": 0.56, "charge": -0.6, "hydrogen_bonds_accepted": 1, "angle_from_the_leaving_atom": 179}]}, {"point": "intermediate 2", "what": "an intermediate with the bond broken and a new group on the centre", "molecules": "SiH₃O₃F + AsH₂⁻ + HF + 3 H₂O", "free_energy_at_25_C_kJ_per_mol": {"ωB97M-V": 18.6, "PBE0-D3(BJ)": 14.9, "r²SCAN-D4": 2.7, "LC-ωPBE-D3(BJ)": 32.4, "ωB97M-V in C-PCM": 1.6}, "energy_without_thermal_terms_by_ωB97M-V_kJ_per_mol": -56.8, "centre": "Si2", "centre's_charge": 1.99, "centre's_neighbours": [{"atoms": "Si2–As5", "group": "AsH₂, which leaves", "length_ang": 4.312, "bond_order": 0, "charge": -0.67}, {"atoms": "Si2–O1", "group": "OH", "length_ang": 1.617, "bond_order": 0.79, "charge": -0.94, "hydrogen_bonds_accepted": 0, "angle_from_the_leaving_atom": 151}, {"atoms": "Si2–O3", "group": "OH", "length_ang": 1.631, "bond_order": 0.75, "charge": -0.91, "hydrogen_bonds_accepted": 1, "angle_from_the_leaving_atom": 44}, {"atoms": "Si2–O4", "group": "OH", "length_ang": 1.623, "bond_order": 0.78, "charge": -0.94, "hydrogen_bonds_accepted": 0, "angle_from_the_leaving_atom": 75}, {"atoms": "Si2–F6", "group": "F", "length_ang": 1.61, "bond_order": 0.61, "charge": -0.59, "hydrogen_bonds_accepted": 0, "angle_from_the_leaving_atom": 98}]}, {"point": "saddle 3", "what": "Between the two ends of its descents, H20 moves from O9 to As5.", "unstable_mode_per_cm": "820i", "that_mode_mostly_changes": ["As5–H20", "O9–H20"], "free_energy_at_25_C_kJ_per_mol": {"ωB97M-V": 23.2, "PBE0-D3(BJ)": 15.2, "r²SCAN-D4": -1.0, "LC-ωPBE-D3(BJ)": 32.1, "ωB97M-V in C-PCM": 7.7}, "energy_without_thermal_terms_by_ωB97M-V_kJ_per_mol": -50.0, "centre": "Si2", "centre's_charge": 1.99, "centre's_neighbours": [{"atoms": "Si2–As5", "group": "AsH₂, which leaves", "length_ang": 4.004, "bond_order": 0, "charge": -0.48}, {"atoms": "Si2–O1", "group": "OH", "length_ang": 1.63, "bond_order": 0.75, "charge": -0.92, "hydrogen_bonds_accepted": 1, "angle_from_the_leaving_atom": 99}, {"atoms": "Si2–O3", "group": "OH", "length_ang": 1.625, "bond_order": 0.77, "charge": -0.93, "hydrogen_bonds_accepted": 0, "angle_from_the_leaving_atom": 54}, {"atoms": "Si2–O4", "group": "OH", "length_ang": 1.615, "bond_order": 0.8, "charge": -0.95, "hydrogen_bonds_accepted": 0, "angle_from_the_leaving_atom": 73}, {"atoms": "Si2–F6", "group": "F", "length_ang": 1.615, "bond_order": 0.61, "charge": -0.59, "hydrogen_bonds_accepted": 0, "angle_from_the_leaving_atom": 150}], "other_changing_bonds": [{"atoms": "As5–H20", "length_ang": 1.923, "bond_order": 0.44}, {"atoms": "O9–H20", "length_ang": 1.16, "bond_order": 0.48}]}, {"point": "the products' complex", "molecules": "SiH₃O₃F + AsH₃ + F⁻ + 3 H₂O", "free_energy_at_25_C_kJ_per_mol": {"ωB97M-V": -74.2, "PBE0-D3(BJ)": -66.1, "r²SCAN-D4": -81.6, "LC-ωPBE-D3(BJ)": -63.4, "ωB97M-V in C-PCM": -79.9}, "energy_without_thermal_terms_by_ωB97M-V_kJ_per_mol": -142.1, "centre": "Si2", "centre's_charge": 1.98, "centre's_neighbours": [{"atoms": "Si2–As5", "group": "AsH₃, which leaves", "length_ang": 4.216, "bond_order": 0, "charge": 0.1}, {"atoms": "Si2–O1", "group": "OH", "length_ang": 1.625, "bond_order": 0.78, "charge": -0.95, "hydrogen_bonds_accepted": 0}, {"atoms": "Si2–O3", "group": "OH", "length_ang": 1.617, "bond_order": 0.8, "charge": -0.96, "hydrogen_bonds_accepted": 0}, {"atoms": "Si2–O4", "group": "OH", "length_ang": 1.625, "bond_order": 0.78, "charge": -0.95, "hydrogen_bonds_accepted": 0}, {"atoms": "Si2–F6", "group": "F", "length_ang": 1.617, "bond_order": 0.6, "charge": -0.6, "hydrogen_bonds_accepted": 0}], "imaginary_modes_counted_as_real_per_cm": ["21i", "17i"]}], "barrier": {"at_25_C_kJ_per_mol": {"ωB97M-V": 68.0, "PBE0-D3(BJ)": 71.2, "r²SCAN-D4": 65.7, "LC-ωPBE-D3(BJ)": 72.4, "ωB97M-V in C-PCM": 66.3}, "range_over_the_methods_kJ_per_mol": 6.7, "that_range_as_percent_of_ωB97M-V's_barrier": 10, "by_ωB97M-V_it_runs": "from the separate reactants to saddle 1", "its_parts_by_ωB97M-V_kJ_per_mol": {"energy_in_a_vacuum": -48.6, "the_continuum": 47.8, "zero_point_energy": 11.8, "thermal_enthalpy": -3.4, "minus_T_times_entropy": 60.4}, "the_same_rise_by_the_structures'_B3LYP-D4_kJ_per_mol": 69.2}, "rates": [{"celsius": 25, "barrier_by_ωB97M-V_kJ_per_mol": 68.0, "log10_of_the_rate_per_second_with_1_mol_per_L_of_etchant": {"ωB97M-V": 0.9, "PBE0-D3(BJ)": 0.3, "r²SCAN-D4": 1.3, "LC-ωPBE-D3(BJ)": 0.1, "ωB97M-V in C-PCM": 1.2}, "log10_of_the_dilute_rate_constant_from_the_separate_reactants_by_ωB97M-V_L_per_mol_s": 0.9}, {"celsius": 80, "barrier_by_ωB97M-V_kJ_per_mol": 79.1, "log10_of_the_rate_per_second_with_1_mol_per_L_of_etchant": {"ωB97M-V": 1.2, "PBE0-D3(BJ)": 0.7, "r²SCAN-D4": 1.5, "LC-ωPBE-D3(BJ)": 0.5, "ωB97M-V in C-PCM": 1.4}}], "net_reaction": {"about": "That bond's reaction with the neutral reagent, between separate molecules in the continuum with no explicit water, each at 1 mol/L but for water, which is pure. Against eight measured equilibria, ωB97M-V's net reactions are 28 kJ/mol (109%) too favourable for the four in which HF replaces a borate's OH, and 6 (47%) off on average for the rest. Against the NBS tables (Wagman et al., J. Phys. Chem. Ref. Data 11, Suppl. 2, 1982), ωB97M-V in SMD hydrates a lone HF 14 kJ/mol (43%) too weakly, and a water 4 kJ/mol (16%) too strongly, which by itself makes the side with HF too high.", "smiles": "F + O[Si](O)(O)[AsH2] >> O[Si](O)(O)F + [AsH3]", "free_energy_at_25_C_kJ_per_mol": {"ωB97M-V": -126.4, "PBE0-D3(BJ)": -111.3, "r²SCAN-D4": -126.1, "LC-ωPBE-D3(BJ)": -117.4, "CCSD(T)": -125.3, "ωB97M-V in C-PCM": -128.8}, "energy_without_thermal_terms_by_ωB97M-V_kJ_per_mol": -117.8}, "other_saddles_or_held_points": {"about": "These are the structures' own B3LYP-D4 energies, with no thermal terms, above the reactants' complex. None is on the paths above.", "list": [{"between": ["intermediate 1", "an adduct"], "is_a_saddle": true, "energy_kJ_per_mol": 52.6, "changing_bonds_ang": ["O–H 1.29", "F–H 1.25", "O–H 1.14", "O–H 1.11"]}, {"between": ["the reactants' complex", "an adduct"], "is_a_saddle": true, "energy_kJ_per_mol": 78.8, "changing_bonds_ang": ["O–H 1.38", "Si–F 2.38", "F–H 1.03"]}]}, "starts_in_the_search": 8801, "series": ["Si(OH)₃ bound to a dopant, in which what changes is the group that leaves", "Si(OH)₃–AsH₂ with each etchant"], "structures_ang": {"the separate cluster": ["O 0.203 -0.043 -1.930", "Si 0.208 0.272 -0.313", "O -0.180 1.840 0.026", "O 1.807 0.113 0.031", "As -1.295 -1.162 0.819", "H -0.650 -0.115 -2.384", "H -1.116 2.091 0.067", "H 2.094 0.246 0.947", "H -0.417 -2.383 0.568", "H -0.653 -0.860 2.169"], "the reactants' complex": ["O 0.010 -1.894 0.356", "Si -0.063 -0.714 1.501", "O 1.426 -0.194 1.963", "O -0.859 0.597 0.883", "As -1.060 -1.703 3.398", "F -0.097 0.469 -2.778", "F 1.278 -1.113 -1.861", "O -2.374 0.261 -1.310", "O 2.739 0.655 -0.270", "O 0.582 2.356 -0.807", "H 0.460 -1.670 -0.496", "H 2.001 0.145 1.225", "H -1.511 0.428 0.149", "H -2.440 -1.709 2.745", "H -1.292 -0.351 4.065", "H 0.584 -0.316 -2.349", "H -2.745 -0.629 -1.409", "H -1.613 0.292 -1.934", "H 2.426 -0.046 -0.880", "H 2.122 1.398 -0.466", "H 0.343 1.861 -1.616", "H 0.082 1.879 -0.109"], "saddle 1": ["O -0.577 0.503 1.309", "Si 0.161 -0.352 0.062", "O 1.092 -1.405 0.934", "O 1.017 0.848 -0.711", "As -1.665 -1.303 -1.099", "F 1.410 -1.535 -1.637", "F -2.154 2.330 0.992", "O -0.525 3.161 -1.249", "O 0.527 -3.857 -2.320", "O 0.850 1.007 3.510", "H -0.031 0.687 2.126", "H 1.632 -1.928 0.314", "H 1.504 0.444 -1.454", "H -1.304 -0.660 -2.429", "H -2.630 -0.184 -0.719", "H -1.518 1.562 1.131", "H 0.063 2.385 -1.127", "H -1.189 3.051 -0.545", "H 0.868 -2.952 -2.061", "H -0.419 -3.817 -2.115", "H 1.450 1.758 3.377", "H 1.436 0.259 3.710"], "intermediate 1": ["O 1.626 -0.033 -0.287", "Si 0.790 -0.738 1.001", "O -0.448 -1.836 0.612", "O -0.311 0.633 0.963", "As 1.474 -0.310 3.263", "F 1.952 -2.068 0.994", "F -0.524 2.510 -2.747", "O 1.803 2.565 -1.196", "O -1.892 -1.496 -1.698", "O -1.714 1.161 -1.200", "H 2.390 -0.554 -0.572", "H -0.139 -2.754 0.610", "H -0.934 0.639 1.703", "H 1.308 -1.738 3.765", "H 0.116 0.136 3.795", "H -1.059 1.888 -2.068", "H 1.740 1.652 -0.832", "H 1.029 2.630 -1.789", "H -2.777 -1.867 -1.566", "H -1.407 -1.675 -0.854", "H -1.866 0.236 -1.527", "H -1.160 1.019 -0.370"], "saddle 2": ["O -0.898 0.669 -1.046", "Si -0.600 -0.957 -1.007", "O -1.355 -1.914 -2.107", "O -0.121 -1.618 0.429", "As -3.416 -1.020 0.414", "F 0.874 -0.919 -1.719", "F 0.873 2.043 2.356", "O 1.044 2.350 -0.023", "O 2.021 -0.508 1.892", "O 3.058 0.562 -0.448", "H -1.783 0.892 -0.705", "H -2.298 -2.043 -1.911", "H -0.868 -1.751 1.037", "H -3.776 0.420 0.025", "H -4.150 -1.590 -0.807", "H 1.633 0.325 2.224", "H 1.850 1.812 -0.251", "H 0.302 1.835 -0.422", "H 2.584 0.023 -1.103", "H 1.276 -0.947 1.427", "H 0.927 2.202 1.334", "H 2.822 0.134 0.412"], "intermediate 2": ["O -0.878 -1.152 -2.331", "Si 0.125 -1.578 -1.135", "O -0.550 -1.206 0.302", "O 1.651 -1.045 -1.275", "As 1.528 -1.182 2.923", "F 0.266 -3.176 -1.274", "F 2.046 1.516 -0.688", "O -1.810 1.350 -2.276", "O 0.831 1.704 1.341", "O -1.718 1.281 0.478", "H -1.221 -0.214 -2.361", "H 0.062 -1.153 1.104", "H 1.843 -0.094 -1.089", "H 2.087 -2.318 2.060", "H 0.397 -2.061 3.465", "H 1.501 1.623 0.228", "H -1.838 1.483 -1.299", "H -1.161 1.992 -2.602", "H -0.131 1.691 1.098", "H 0.976 0.832 1.807", "H -2.500 1.392 1.041", "H -1.507 0.318 0.485"], "saddle 3": ["O -1.579 0.002 -1.133", "Si -1.179 -1.555 -0.860", "O -1.736 -2.051 0.583", "O 0.391 -1.845 -1.101", "As 0.671 -1.119 2.665", "F -2.002 -2.470 -1.906", "F 1.928 0.167 -1.315", "O 0.064 1.259 -2.792", "O 1.469 1.250 0.879", "O -1.056 2.062 0.656", "H -1.047 0.503 -1.822", "H -1.147 -1.894 1.364", "H 1.037 -1.074 -1.185", "H 0.703 -0.556 4.084", "H 1.939 -1.948 2.855", "H 1.688 0.821 -0.031", "H 0.037 2.219 -2.667", "H 0.868 0.948 -2.296", "H 0.548 1.643 0.787", "H 1.278 0.364 1.602", "H -1.386 1.310 0.114", "H -1.489 1.964 1.518"], "the products' complex": ["O 0.587 0.240 -1.363", "Si 1.451 0.537 -0.020", "O 0.547 0.552 1.321", "O 2.754 -0.430 0.045", "As -1.467 3.573 -0.225", "F 2.105 2.012 -0.127", "F -1.551 -0.829 1.318", "O -2.068 0.199 -1.016", "O -0.534 -3.121 0.664", "O 2.127 -3.024 0.124", "H -0.411 0.256 -1.304", "H -0.303 -0.002 1.357", "H 2.569 -1.412 0.064", "H -0.277 3.939 -1.103", "H -0.686 3.748 1.070", "H -1.993 -0.207 -0.107", "H -2.256 1.140 -0.847", "H -2.011 4.997 -0.205", "H -0.945 -2.243 0.909", "H -1.031 -3.425 -0.110", "H 2.244 -3.437 -0.745", "H 1.148 -3.064 0.298"]}, "run_times": ["search by a learned potential (OrbMol-v2) plus a model of solvation, 3 runs (12 to 22 atoms): 138 to 1,662 s each on 16 vCPUs (AMD EPYC, Intel Xeon).", "convergence of saddles, with the descents to their ends, by B3LYP-D4 in C-PCM water, in PySCF, 6 runs (22 atoms): 348 to 796 s each on 8 vCPUs (AMD EPYC).", "relaxation of the lowest candidates by B3LYP-D4 in C-PCM water, in PySCF, 5 runs (22 atoms): 169 to 458 s each on 8 vCPUs (AMD EPYC, Intel Xeon).", "vibrations by B3LYP-D4 in C-PCM water, in PySCF, 8 runs (22 atoms): 398 to 756 s each on 16 vCPUs (AMD EPYC, Intel Xeon).", "def2-TZVPD single points in PySCF, in four functionals in SMD water, and in ωB97M-V also in C-PCM and a vacuum, 17 runs (2 to 22 atoms): 11 to 718 s each on 4 vCPUs (AMD EPYC, Intel Xeon).", "search by a learned potential (OrbMol-v2) plus a model of solvation, 4 runs (2 to 10 atoms): 11 to 208 s each on 4 vCPUs (AMD EPYC).", "relaxation of the lowest candidates by B3LYP-D4 in C-PCM water, in PySCF, 8 runs (2 to 12 atoms): 12 to 143 s each on 4 vCPUs (AMD EPYC, Intel Xeon).", "vibrations by B3LYP-D4 in C-PCM water, in PySCF, 7 runs (2 to 12 atoms): 7 to 193 s each on 4 vCPUs (AMD EPYC, Intel Xeon)."]}